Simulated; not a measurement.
{"formula": "Ti2Ga", "space_group": "P-3m1", "property": "relaxed structure and ground state", "method": {"name": "r²SCAN0", "program": "dft", "in_general": "The crystal is relaxed with density functional theory in a plane-wave PAW code, using r²SCAN0, a hybrid of r²SCAN with a quarter of exact exchange, with spin. DFT starts from a learned potential's guess (PET-MAD or PET-OMat) where that lies near the starting structure, and from the starting structure too where the guess goes far. A few collinear magnetic orders are tried wherever a moment survives, and the relaxation keeps the starting symmetry unless such an order lowers it. All this is at 0 K, for perfectly ordered crystals, without zero-point energy, spin–orbit coupling, a Hubbard U or long-range dispersion forces. Here r²SCAN relaxes each crystal first and searches its magnetic orders. r²SCAN0 then relaxes it again on a coarser k-mesh, and its energy is corrected to the usual mesh by the change that r²SCAN shows between the two. In HSE06, where we tested it, that leaves an error of about 2 meV per atom in an insulator, and up to 20 in a metal. Where both functionals give a crystal no moments and a gap of over 0.15 eV, and r²SCAN shows that the coarser mesh displaces its structure, that is corrected in the same way.", "caveats": ["In a magnetic alloy or element, r²SCAN0 has several states of the d orbitals, and one of lower symmetry may lie below this one. In our tests in HSE06 one did in four of eight such metals, by 0.04 to 0.21 eV per atom."]}, "notes": ["In a magnetic alloy or element, r²SCAN0 has several states of the d orbitals, and one of lower symmetry may lie below this one. In our tests in HSE06 one did in four of eight such metals, by 0.04 to 0.21 eV per atom.", "r²SCAN0 began from r²SCAN's result, and ran on a coarser k-mesh. Its energy is corrected to the usual mesh by the change that r²SCAN shows between the two, which in a metal leaves it uncertain by 5 to 20 meV per atom."], "values": {"volume_Å3_per_atom": 16.24, "density_g_per_cm3": 5.64, "formation_energy_eV_per_atom": -0.526, "band_gap_eV": 0.0, "magnetic_order": "ferrimagnetic", "net_spin_moment_μB_per_formula_unit": 0.84, "largest_atomic_spin_moment_μB": 1.48}, "structure": {"cell": {"a": 4.513, "c": 5.522}, "sites": [["Ti", "1a", 0, 0, 0], ["Ti", "1b", 0, 0, 0.5], ["Ti", "2d", "1/3", "2/3", 0.2304], ["Ga", "2d", "1/3", "2/3", 0.7338]], "relaxed_in": "r²SCAN0", "starting_structure": "a measured one from the Crystallography Open Database", "before_relaxation": {"space_group": "P6_3/mmc", "cell": {"a": 4.51, "c": 5.5}, "sites": [["Ti", "2a", 0, 0, 0], ["Ti", "2c", "1/3", "2/3", 0.25], ["Ga", "2d", "1/3", "2/3", 0.75]]}}, "measured": ["Measured at an unlisted temperature, in space group P6_3/mmc: a = 4.510 Å and c = 5.500 Å (Poroshkovaya Metallurgiya, page 90, 1983; COD 1522382). The relaxed volume is 0.5% larger. The relaxed crystal is less symmetric than the measured one: its cell's shape differs by strains of up to 0.2%, and its atoms are displaced by up to 0.11 Å."], "notes_on_the_results": {"notes": ["Relaxed Ti₂Ga: space group P-3m1, 6 atoms in the primitive cell, 16.24 Å³ per atom, 5.64 g/cm³", "The crystal began in space group P6_3/mmc with 6 atoms in the primitive cell, and lost some of that symmetry.", "Neighbours: Ti1 has 8 Ti (2 at 2.76 and 6 at 2.90 Å) and 6 Ga at 2.99 Å. Ti2 has 8 Ti (2 at 2.76 and 6 at 3.00 Å) and 6 Ga at 2.91 Å. Ti3 has 5 Ga (3 at 2.61, 1 at 2.74 and 1 at 2.78 Å) and 6 Ti (3 at 2.90 and 3 at 3.00 Å). Ga has 11 Ti at 2.61 to 2.99 Å. The shortest Ga–Ga distance is 3.67 Å.", "Formation energy: −0.526 eV per atom, from ω-Ti (space group P6/mmm, ferrimagnetic in the lowest state that our search found in r²SCAN0, unlike the real metal; r²SCAN0 puts this form 99 meV per atom lower than hcp Ti) and α-Ga (space group Cmce).", "Magnetism: ferrimagnetic, with a net moment of 0.84 μB per formula unit (μ₀M = 0.201 T). Spins are opposed in all of the Ti1–Ti2 pairs at 2.76 Å. The moments within atomic spheres, whose radii are about 0.4 of each atom's shortest bond and so grow with it, are Ti1 1.48, Ti2 −0.84, Ti3 0.32, Ga −0.04 μB. This order is the lowest that a search in r²SCAN found from six collinear starts. In r²SCAN itself, the best order with opposed spins lies 36 meV per magnetic atom above parallel spins.", "r²SCAN had relaxed the crystal to 16.12 Å³ per atom.", "Band gap (r²SCAN0): none, so it is a metal."]}, "run_times": {"this_calculation": ["r²SCAN single point, 19 runs (6 atoms): from 3 s (448 k-points, light settings) to 46 s (1,296 k-points, spin-polarised) on 4 vCPUs (AMD EPYC), summing to 3.1 min.", "r²SCAN single point, 7 runs (spin-polarised): from 7 s (12 atoms, 224 k-points, light settings) to 66 s (24 atoms, 252 k-points) on 16 vCPUs, summing to 3.0 min.", "r²SCAN relaxation (6 atoms, 448 k-points, 5 steps): 8 s on 4 vCPUs (AMD EPYC).", "r²SCAN relaxation, 3 runs (spin-polarised): from 8 s (6 atoms, 448 k-points, 6 steps) to 38 s (24 atoms, 96 k-points, 5 steps) on 16 vCPUs (AMD EPYC), summing to 70 s.", "r²SCAN single point, 2 runs (12 atoms, spin-polarised): 22 s (648 k-points) and 40 s (256 k-points, light settings) on 16 vCPUs (AMD EPYC).", "r²SCAN single point (12 atoms, 243 k-points, spin-polarised, light settings): 64 s on 4 vCPUs (AMD EPYC).", "r²SCAN relaxation (12 atoms, 648 k-points, spin-polarised, 4 steps): 65 s on 16 vCPUs (AMD EPYC).", "r²SCAN0 single point, 4 runs (spin-polarised): from 3.9 min (6 atoms, 144 k-points) to 27 min (12 atoms, 72 k-points) on 16 vCPUs, summing to 52 min.", "r²SCAN0 relaxation (6 atoms, 144 k-points, spin-polarised, 5 steps): 6.7 min on 16 vCPUs (AMD EPYC).", "Together these used 18 vCPU-hours."]}}